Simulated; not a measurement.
{"formula": "CaPuO2I", "space_group": "P2_1/m", "property": "relaxed structure and formation energy", "method": {"name": "r²SCAN", "program": "dft", "known_error": "On compounds of Pa to Cm in our tests, with or without rVV10, it missed over 50 measured formation enthalpies by 0.07 to 0.08 eV per atom and 147 volumes by 2.2% on average."}, "notes": ["A learned potential took the relaxation's first steps, and DFT finished it. No distortion of lower symmetry was looked for, except any that an order of spins or orbitals brings, so the crystal may be unstable against one.", "The values with spin–orbit coupling rest on a further run, with no atom moved and the spins started along c. All the others leave it out. With Pa to Cm we haven't tested the coupling's effect on the formation energy against measurement, and it can differ much between functionals and between programs.", "The hull is built from a list of measured and predicted phases of these elements, in the same method. Most of those were relaxed by a learned potential and then loosely by DFT, which in a few left the potential's cell as it was.", "In our tests the cohesive energies of Th to Cm missed by up to 1 eV per atom.", "The density takes Pu's mass number as 244.", "A label such as O1 counts that element's sites, in the structure's order.", "Our list of phases has no other structure of this formula, so none was compared.", "A partly filled 5f shell has several states in r²SCAN, and a calculation can end in one that is up to 0.1 eV per atom above the lowest, with another gap and another ranking of the magnetic orders.", "The moments on plutonium are the spins alone, without the orbital moment, which opposes the spin and is usually as large or larger. The real moments on plutonium, and their order, may be quite different, or they may vanish. With five 5f electrons plutonium's real moment is about 1 μB at most, and with six it is zero, so a larger spin here doesn't mean a larger real moment.", "Plutonium has no stable isotope, so this crystal is radioactive.", "Its gap is called direct or indirect in the zone of the magnetic cell, which is twice as large as the crystal's primitive cell and folds its bands. r²SCAN puts the filled 5f levels of plutonium too high and the empty ones too low, so the real gap may be much wider than r²SCAN's, as it was by 1.5 to 2 eV in our tests of three dioxides.", "With spin–orbit coupling a gap in r²SCAN is usually too narrow, so it needn't be nearer the real one than the gap without.", "r²SCAN can choose the wrong magnetic order, or give one to a crystal that really has none."], "structure": {"cell": {"a": 7.09, "b": 4.236, "c": 7.947, "beta": 104.56}, "sites": [["Ca", "2e", 0.1332, 0.25, 0.4075], ["Pu", "2e", 0.1568, 0.25, 0.9059], ["O", "2e", 0.972, 0.25, 0.1085], ["O", "2e", 0.9917, 0.25, 0.6359], ["I", "2e", 0.5332, 0.25, 0.2631]], "relaxed_in": "r²SCAN", "before_relaxation": {"source": "a calculated one from the Open Quantum Materials Database", "space_group": "P2_1/m", "cell": {"a": 7.063, "b": 4.256, "c": 7.961, "beta": 104.63}, "sites": [["Ca", "2e", 0.1339, 0.25, 0.4089], ["Pu", "2e", 0.1581, 0.25, 0.9056], ["O", "2e", 0.9742, 0.25, 0.1092], ["O", "2e", 0.9879, 0.25, 0.6322], ["I", "2e", 0.5358, 0.25, 0.2646]]}}, "values": {"formation_energy_eV_per_atom": -2.915, "energy_above_hull_meV_per_atom": 6, "cohesive_energy_eV_per_atom": 5.37, "band_gap_eV": 0.68, "gap_is_direct": true, "least_direct_gap_eV": 0.68, "density_g_per_cm3": 6.37, "volume_Å3_per_atom": 23.1, "magnetic_order": "antiferromagnetic", "kind_of_order_is_decided_in_this_method": true, "net_moment_μB_per_formula_unit": 0.0, "formation_energy_with_spin_orbit_eV_per_atom": -2.892, "band_gap_with_spin_orbit_eV": 0.49, "dimensions_of_bonding": 3, "is_polar": false, "nearest_neighbours_Å": {"Pu–O": 2.17, "Ca–O": 2.28, "Ca–I": 3.32}, "neighbours": {"Ca": "4 O (1 at 2.28, 2 at 2.29 and 1 at 2.36 Å), 3 I (1 at 3.32 and 2 at 3.72 Å), 2 Ca at 3.41 Å and 2 Pu at 3.51 Å [1 more I at 4.12 Å]", "Pu": "4 O (1 at 2.17, 2 at 2.30 and 1 at 2.32 Å), 3 I (1 at 3.37 and 2 at 3.55 Å) and 2 Ca at 3.51 Å", "O1": "3 Pu (2 at 2.30 and 1 at 2.32 Å) and 1 Ca at 2.36 Å", "O2": "1 Pu at 2.17 Å and 3 Ca (1 at 2.28 and 2 at 2.29 Å)", "I": "3 Ca (1 at 3.32 and 2 at 3.72 Å) and 3 Pu (1 at 3.37 and 2 at 3.55 Å)"}, "shortest_distances_of_other_pairs_Å": {"Pu–Pu": 3.65}, "lowest_mixture_of_other_formulas": [{"formula": "Pu2O3", "space_group": "Ia-3", "share_of_atoms": 0.5, "formation_energy_eV_per_atom": -3.435, "structure_is_from": "the Materials Project"}, {"formula": "CaI2", "space_group": "P-3m1", "share_of_atoms": 0.3, "formation_energy_eV_per_atom": -1.866, "structure_is_from": "the Materials Project"}, {"formula": "CaO", "space_group": "Fm-3m", "share_of_atoms": 0.2, "formation_energy_eV_per_atom": -3.219, "structure_is_from": "the Materials Project"}], "energy_above_that_mixture_meV_per_atom": 6}, "notes_on_the_results": {"notes": ["Through its 4 O and 3 I, Ca shares a face with 1 Pu, edges with 6 Ca and 3 Pu, and corners with 6 Pu. Through its 4 O and 3 I, Pu shares a face with 1 Ca, edges with 3 Ca and 6 Pu, and corners with 6 Ca.", "The formation energy is relative to fcc Ca, distorted δ-Pu (not its usual form, antiferromagnetic in r²SCAN, unlike the real metal), O₂ molecules and solid I₂.", "Spin–orbit coupling changes the gap by at most a third, and on average narrows the direct gaps by under a third of the least one, so the bands are taken not to be inverted by it."]}, "run_times": {"relaxation_and_ground_state": ["The learned potential PET-OMat, first guess at the structure, which DFT may not use (10 atoms): 11 s on 4 vCPUs (Intel Xeon).", "r²SCAN single point, 7 runs (10 atoms, spin-polarised): from 47 s to 58 s (both of those: 54 k-points, light settings) on 4 vCPUs (AMD EPYC), summing to 6.0 min.", "r²SCAN single point, 12 runs (spin-polarised): from 18 s (20 atoms, 30 k-points, light settings) to 89 s (20 atoms, 96 k-points) on 16 vCPUs (AMD EPYC), summing to 7.6 min.", "r²SCAN relaxation (10 atoms, 80 k-points, spin-polarised, 8 steps): 2.3 min on 16 vCPUs (AMD EPYC).", "r²SCAN single point with band energies, 3 runs (20 atoms, spin-polarised): from 36 s (30 k-points, bands at 12 k-points) to 1.7 min (96 k-points, bands at 109 k-points) on 16 vCPUs (AMD EPYC), summing to 3.7 min.", "r²SCAN+SOC single point with band energies, 2 runs (20 atoms, 30 k-points): 6.0 min (bands at 12 k-points) and 29 min (with a search for the band edges over many further k-points) on 16 vCPUs (AMD EPYC).", "Together these used 13 vCPU-hours."]}}